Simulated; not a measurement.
{"material": "HfO2 with Dy on 12.5% of the cation sites and compensating vacancies on 3.12% of the O sites, stress-free", "series": ["HfO2 with 4 X on cation sites and 2 anion vacancies, in a cell of 32 formula units, stress-free: the element X changes", "Fluorite oxides with 4 Dy on cation sites and 2 anion vacancies, in a cell of 32 formula units, stress-free: the host changes", "HfO2 with 2n Dy on cation sites and n anion vacancies, in a cell of 32 formula units, stress-free: the number n changes"], "method": "Plane-wave PAW DFT in our DFT code, with static nuclei, in a neutral periodic cell of 32 formula units, Hf28Dy4O62. Structures were searched with the learned potential PET-MAD, which also proposed the steps, and relaxed on r²SCAN+rVV10's forces at the k-point (¼, ¼, ¼). Values in r²SCAN, PBEsol and LDA are each relaxed again in that functional, on its own lattice, and HSE06's are single points on the r²SCAN+rVV10 structures. Energies, gaps and charges are taken on four k-points that include Γ, after a search for lower electronic states, which also tries spin in the main method, and in the others if the gap is narrow. A gap is between the last filled and the first empty level there, a defect's included. The smooth cutoff is centred at 570 eV, or 510 eV in HSE06. The cell's edges are free and its angles held, but for the monoclinic phase's own. The polar phase's long axis is a, its polar and spacer layers alternate along b, and its polar axis is c. Space groups are those of the pure oxides. Each phase was tested for a plateau by relaxing its atoms further, towards 0.001 eV/Å, and then its cell if they moved, and any fall of over 0.5 meV per formula unit was kept. The cations are in one fixed quasi-random arrangement. The 4f shell of Dy is held in the core. Coordinations are Hoppe's effective ones, with their weighted bond lengths. PET-MAD tried each compensating vacancy or guest anion on each site in turn, separately in each stress-free phase. With several such vacancies that reaches only a few of their arrangements, so a phase's lowest one may lie several to tens of meV per formula unit under the one that is given. The search for the tetragonal phase leans against forms in which Hf and Zr lose their eighth bond, and of two searches for a sevenfold phase, one that keeps it whole is preferred to one that half collapses. Two cells' levels are lined up by the mean electrostatic potential at their O atoms. There is no vibrational, surface or interface energy.", "known_errors": ["The checks against measurements give mean differences, for r²SCAN+rVV10 unless another method is named. Our marks were set beforehand. A value's is in brackets, and changes between compositions or stresses have to be within 50% of their size, with 80% going the right way.", "The polar phase's lattice constants, against measured ones of HfO2 with Ce, Y or Zr and of ZrO2: 0.6% off on 16 values (mark 1%). This met our marks.", "The HSE06 gap, against a film of Hf0.5Zr0.5O2: 6% too high on 1 value (mark 10%). This met our marks.", "The tetragonal phase's energy over the monoclinic's at 0 K, against the heats of that change in hot HfO2 and ZrO2: 28% too high on 2 values (mark 30%); the change is 98% off. This missed our marks.", "Whether the dopants with which one lab found a high remanent polarisation (Y, La, Sr, Ba, Nd, Sm and Er) favour polar over monoclinic HfO2, at 6.25%, more than those with a low one (Al, Ga, In, Mg, Co and Ni): 42 of 42 pairs go the right way. This met our marks. The order within either group wasn't tested.", "Which way HfO2's phases move with more Y, Sr, Ba, Mg or Ce, against experiment: 5 of 6 go the right way. This met our marks. The wrong one is Mg's.", "Other dopants weren't checked, nor the effects of vacancies or strain.", "VASP's r²SCAN+rVV10 differs by 6% on 23 energies (of 36 meV per formula unit on average).", "In undoped crystals, on 33 energies (of 47 meV per formula unit on average), the differences from the RPA are 6% for r²SCAN+rVV10, 33% for r²SCAN, 13% for PBEsol, 35% for LDA and 50% for HSE06.", "A doped cell's stress-free phases are searched twice, the second time harder. So a lower form may remain.", "Another quasi-random arrangement of the dopants changed 84 energies between phases by 24% on average, and 28 meV per formula unit at most."], "doubts": ["Some of these results are doubtful; see the notes after them."], "energy_over_the_polar_phase_meV_per_formula_unit": {"monoclinic (P2₁/c)": {"r²SCAN+rVV10": -18.5, "r²SCAN": -34.1, "PBEsol": -32.6, "LDA": -20.4, "HSE06": -42.0, "methods_agree_on_the_sign": "yes"}, "antipolar orthorhombic (Pbca)": {"r²SCAN+rVV10": -4.6, "r²SCAN": -2.7, "PBEsol": -2.6, "LDA": -2.7, "HSE06": -0.9, "methods_agree_on_the_sign": "too close to tell"}, "tetragonal (P4₂/nmc)": {"r²SCAN+rVV10": -11.0, "r²SCAN": -5.1, "PBEsol": -9.9, "LDA": -22.0, "HSE06": -9.3, "methods_agree_on_the_sign": "yes"}}, "lowest_of_these": {"r²SCAN+rVV10": "monoclinic", "r²SCAN": "monoclinic", "PBEsol": "monoclinic", "LDA": "tetragonal or monoclinic (within 2 meV)", "HSE06": "monoclinic"}, "r²SCAN+rVV10_over_the_polar_phase_in_two_other_quasi_random_arrangements_searched_once_meV_per_formula_unit": [{"monoclinic": -15.0, "antipolar": -27.4, "tetragonal": -29.6}, {"monoclinic": -23.1, "antipolar": -10.6, "tetragonal": -35.1}], "changes": {"from": "HfO2, stress-free", "the monoclinic (P2₁/c) phase's energy over the polar phase's, in meV per formula unit": {"r²SCAN+rVV10": 25.7, "r²SCAN": 27.6, "PBEsol": 28.2, "LDA": 29.2, "HSE06": 27.3, "methods_agree_on_the_sign": "yes"}, "the antipolar orthorhombic (Pbca) phase's energy over the polar phase's, in meV per formula unit": {"r²SCAN+rVV10": 15.2, "r²SCAN": 13.3, "PBEsol": 14.1, "LDA": 15.9, "HSE06": 12.5, "methods_agree_on_the_sign": "yes"}, "the tetragonal (P4₂/nmc) phase's energy over the polar phase's, in meV per formula unit": {"r²SCAN+rVV10": -92.3, "r²SCAN": -87.8, "PBEsol": -85.2, "LDA": -90.3, "HSE06": -86.5, "methods_agree_on_the_sign": "yes"}, "the polar phase's gap, in eV": {"r²SCAN+rVV10": -0.72, "r²SCAN": -0.67, "PBEsol": -0.56, "LDA": -0.56, "HSE06": -0.74, "methods_agree_on_the_sign": "yes"}, "the polar phase's last filled and first empty levels, in eV": {"HSE06": [0.02, -0.73]}}, "phases": {"polar orthorhombic (Pca2₁)": {"search": "PET-MAD relaxed 171 starts, of which 165 kept this phase, and r²SCAN+rVV10 refined 18.", "r²SCAN+rVV10": {"a_b_c_A": [5.248, 5.059, 5.111], "volume_per_cation_site_A3": 33.92, "by_element": {"Dy": {"coordination": 6.8, "bond_A": 2.296, "bader_charge_e": 2.2}, "Hf": {"coordination": 6.5, "bond_A": 2.124, "bader_charge_e": 2.72}, "O": {"coordination": 3.4, "bond_A": 2.137, "bader_charge_e": -1.37}}, "mean_anion_shifts_from_fluorite_A": {"tetragonal_along_a": 0.31, "polar_along_c": 0.243, "antipolar_along_c": 0.241}, "rms_shift_from_the_pure_phase_A": 0.18}, "r²SCAN": {"a_b_c_A": [5.266, 5.071, 5.126]}, "PBEsol": {"a_b_c_A": [5.243, 5.058, 5.107]}, "LDA": {"a_b_c_A": [5.191, 5.018, 5.063]}, "gap_eV": {"r²SCAN+rVV10": 4.26, "r²SCAN": 4.31, "PBEsol": 3.82, "LDA": 3.81, "HSE06": 5.4}, "lowest_sites_found": [{"what": "anion vacancy", "bonded_sites": ["Dy", "Hf", "Hf"], "nearest_dopant_A": 2.0, "nearest_vacancy_A": 5.8}, {"what": "anion vacancy", "bonded_sites": ["Hf", "Hf", "Hf"], "nearest_dopant_A": 3.4, "nearest_vacancy_A": 5.8}]}, "monoclinic (P2₁/c)": {"search": "PET-MAD relaxed 171 starts, of which 170 kept this phase, and r²SCAN+rVV10 refined 18.", "r²SCAN+rVV10": {"a_b_c_A": [5.298, 5.142, 5.202], "angles_deg": [90.0, 90.0, 98.9], "volume_per_cation_site_A3": 35.01, "by_element": {"Dy": {"coordination": 6.6, "bond_A": 2.284, "bader_charge_e": 2.2}, "Hf": {"coordination": 6.5, "bond_A": 2.12, "bader_charge_e": 2.71}, "O": {"coordination": 3.4, "bond_A": 2.134, "bader_charge_e": -1.37}}}, "r²SCAN": {"a_b_c_A": [5.325, 5.163, 5.208], "angles_deg": [90.0, 90.0, 99.1]}, "PBEsol": {"a_b_c_A": [5.302, 5.147, 5.198], "angles_deg": [90.0, 90.0, 99.3]}, "LDA": {"a_b_c_A": [5.25, 5.101, 5.158], "angles_deg": [90.0, 90.0, 99.2]}, "gap_eV": {"r²SCAN+rVV10": 4.19, "r²SCAN": 4.24, "PBEsol": 3.7, "LDA": 3.66, "HSE06": 5.3}, "last_filled_and_first_empty_levels'_shifts_from_the_polar_phase_eV": {"HSE06": [-0.02, -0.11]}, "lowest_sites_found": [{"what": "anion vacancy", "bonded_sites": ["Dy", "Hf", "Hf"], "nearest_dopant_A": 2.1, "nearest_vacancy_A": 5.5}, {"what": "anion vacancy", "bonded_sites": ["Hf", "Hf", "Hf"], "nearest_dopant_A": 3.6, "nearest_vacancy_A": 5.5}]}, "antipolar orthorhombic (Pbca)": {"search": "PET-MAD relaxed 179 starts, of which 179 kept this phase, and r²SCAN+rVV10 refined 18.", "r²SCAN+rVV10": {"a_b_c_A": [5.247, 5.043, 5.111], "volume_per_cation_site_A3": 33.81, "by_element": {"Dy": {"coordination": 6.7, "bond_A": 2.293, "bader_charge_e": 2.2}, "Hf": {"coordination": 6.6, "bond_A": 2.126, "bader_charge_e": 2.72}, "O": {"coordination": 3.4, "bond_A": 2.138, "bader_charge_e": -1.37}}}, "r²SCAN": {"a_b_c_A": [5.258, 5.058, 5.126]}, "PBEsol": {"a_b_c_A": [5.243, 5.042, 5.108]}, "LDA": {"a_b_c_A": [5.197, 5.0, 5.063]}, "gap_eV": {"r²SCAN+rVV10": 4.31, "r²SCAN": 4.38, "PBEsol": 3.85, "LDA": 3.82, "HSE06": 5.44}, "last_filled_and_first_empty_levels'_shifts_from_the_polar_phase_eV": {"HSE06": [-0.07, -0.03]}, "lowest_sites_found": [{"what": "anion vacancy", "bonded_sites": ["Dy", "Hf", "Hf"], "nearest_dopant_A": 2.0, "nearest_vacancy_A": 5.2}, {"what": "anion vacancy", "bonded_sites": ["Hf", "Hf", "Hf"], "nearest_dopant_A": 3.5, "nearest_vacancy_A": 5.2}]}, "tetragonal (P4₂/nmc)": {"search": "PET-MAD relaxed 179 starts, of which 179 kept this phase, and r²SCAN+rVV10 refined 18.", "r²SCAN+rVV10": {"a_b_c_A": [5.106, 5.109, 5.129], "volume_per_cation_site_A3": 33.45, "by_element": {"Dy": {"coordination": 7.8, "bond_A": 2.343, "bader_charge_e": 2.22}, "Hf": {"coordination": 6.7, "bond_A": 2.135, "bader_charge_e": 2.73}, "O": {"coordination": 3.4, "bond_A": 2.154, "bader_charge_e": -1.38}}, "rms_shift_from_the_pure_phase_A": 0.26, "share_of_Hf_and_Zr_with_eight_bonds_of_those_that_vacancies_allow": 0.67}, "r²SCAN": {"a_b_c_A": [5.12, 5.125, 5.145]}, "PBEsol": {"a_b_c_A": [5.102, 5.105, 5.123]}, "LDA": {"a_b_c_A": [5.056, 5.058, 5.074]}, "gap_eV": {"r²SCAN+rVV10": 4.83, "r²SCAN": 4.8, "PBEsol": 4.28, "LDA": 4.27, "HSE06": 6.0}, "last_filled_and_first_empty_levels'_shifts_from_the_polar_phase_eV": {"HSE06": [0.02, 0.62]}, "lowest_sites_found": [{"what": "anion vacancy", "bonded_sites": ["Hf", "Hf", "Hf", "Hf"], "nearest_dopant_A": 4.2, "nearest_vacancy_A": 6.3}, {"what": "anion vacancy", "bonded_sites": ["Hf", "Hf", "Hf", "Hf"], "nearest_dopant_A": 4.2, "nearest_vacancy_A": 6.3}]}, "non-polar orthorhombic (Pbcn)": {"search": "PET-MAD relaxed 395 starts, of which 142 kept this phase, and r²SCAN+rVV10 refined 18.", "not_found": "In r²SCAN+rVV10 it relaxed to a structure nearer to the polar phase. It ended 0.25 Å rms from the pure polar phase, with 2 atoms over 0.7 Å from its sites, and 29% of the way to the tetragonal phase. That end lies at +16.4 meV per formula unit from the polar phase."}}, "r²SCAN+rVV10_structure_of_the_polar_phase": {"cell_A": [[10.496, 0.0, 0.0], [0.0, 10.118, 0.0], [0.0, 0.0, 10.222]], "fractional_positions": {"Dy": "0.0146 0.0033 0.9994; 0.2377 0.5167 0.2693; 0.5014 0.5116 0.4997; 0.4862 0.7450 0.7514", "Hf": "0.0165 0.0097 0.4940; 0.9846 0.2434 0.2460; 0.9814 0.2423 0.7512; 0.0198 0.5070 0.0028; 0.0081 0.5056 0.5061; 0.9826 0.7413 0.2487; 0.9796 0.7383 0.7496; 0.2353 0.0104 0.2501; 0.2359 0.0079 0.7397; 0.2600 0.2292 0.9817; 0.2646 0.2431 0.4996; 0.2313 0.5085 0.7517; 0.2656 0.7395 0.0009; 0.2403 0.7468 0.5161; 0.5193 0.0074 0.0010; 0.5235 0.0232 0.5173; 0.5034 0.2341 0.2544; 0.4879 0.2475 0.7575; 0.5176 0.5063 0.9931; 0.4910 0.7383 0.2319; 0.7391 0.0044 0.2502; 0.7389 0.0086 0.7520; 0.7679 0.2427 0.0013; 0.7713 0.2449 0.4971; 0.7309 0.5082 0.2490; 0.7332 0.5096 0.7471; 0.7688 0.7349 0.9939; 0.7617 0.7399 0.4963", "O": "0.1433 0.1500 0.1238; 0.1200 0.1512 0.3720; 0.1344 0.1413 0.6184; 0.1246 0.1458 0.8618; 0.0773 0.4034 0.1774; 0.1763 0.4147 0.4569; 0.0629 0.4095 0.6888; 0.1863 0.4057 0.9349; 0.1287 0.6540 0.1258; 0.1036 0.6465 0.3846; 0.1211 0.6405 0.6320; 0.1156 0.6390 0.8769; 0.0714 0.9097 0.1914; 0.1842 0.9142 0.4220; 0.0785 0.8963 0.6612; 0.1904 0.8952 0.9032; 0.3862 0.1372 0.1258; 0.3780 0.0931 0.3795; 0.3887 0.1266 0.6255; 0.3688 0.0960 0.8720; 0.3925 0.3548 0.3696; 0.3212 0.3478 0.6725; 0.4272 0.3376 0.9317; 0.3888 0.6019 0.1263; 0.3677 0.6751 0.3819; 0.3575 0.6136 0.6286; 0.3635 0.6005 0.8818; 0.3232 0.8507 0.1756; 0.3401 0.8750 0.6317; 0.4353 0.8385 0.9472; 0.6413 0.1387 0.1270; 0.6234 0.1424 0.3796; 0.6374 0.1529 0.6247; 0.6160 0.1435 0.8774; 0.5620 0.4023 0.1677; 0.6735 0.3962 0.4142; 0.5673 0.4112 0.6886; 0.6820 0.4036 0.9253; 0.6336 0.6399 0.1195; 0.6160 0.6483 0.3636; 0.6372 0.6432 0.6196; 0.6260 0.6378 0.8765; 0.5674 0.9143 0.1808; 0.6595 0.9004 0.4263; 0.5754 0.9261 0.6805; 0.6824 0.9077 0.9285; 0.8814 0.1107 0.1316; 0.8674 0.1042 0.3769; 0.8878 0.1043 0.6248; 0.8620 0.1140 0.8724; 0.8195 0.3453 0.1769; 0.9322 0.3410 0.4237; 0.8197 0.3439 0.6709; 0.9364 0.3376 0.9319; 0.8830 0.6046 0.1240; 0.8603 0.6033 0.3747; 0.8786 0.6076 0.6246; 0.8696 0.5959 0.8731; 0.8182 0.8410 0.1720; 0.9235 0.8457 0.4235; 0.8189 0.8432 0.6739; 0.9259 0.8303 0.9179"}}, "notes_on_the_results": {"doubts": ["The cell that is listed as tetragonal is so only on average. It has distorted with the cell's own period, and only 67% of the Hf and Zr that could have eight bonds keep them. An undistorted tetragonal phase would lie higher."]}, "run_times": ["one phase's search with PET-MAD, and its r²SCAN+rVV10 relaxations in our DFT code, 3 runs (94 atoms): 1,244 to 2,114 s each on 4 vCPUs (AMD EPYC).", "one phase's search with PET-MAD, and its r²SCAN+rVV10 relaxations in our DFT code, 17 runs (94 atoms): 652 to 9,928 s each on 8 vCPUs (AMD EPYC, Intel Xeon).", "tighter r²SCAN+rVV10 relaxations of the phases in our DFT code, 12 runs (94 atoms): 53 to 296 s each on 8 vCPUs (AMD EPYC, Intel Xeon).", "r²SCAN+rVV10 single points in our DFT code, with a search for lower electronic states and Bader charges (94 atoms): 4,163 s on 8 vCPUs (Intel Xeon).", "the phases, bands and saddle relaxed again in r²SCAN, in our DFT code, with steps from PET-MAD (94 atoms): 5,533 s on 8 vCPUs (Intel Xeon).", "tighter r²SCAN relaxations of the phases in our DFT code (94 atoms): 402 s on 8 vCPUs (Intel Xeon).", "r²SCAN single points in our DFT code, with a search for lower electronic states (94 atoms): 2,044 s on 8 vCPUs (Intel Xeon).", "the phases, bands and saddle relaxed again in PBEsol, in our DFT code, with steps from PET-MAD (94 atoms): 2,980 s on 8 vCPUs (Intel Xeon).", "tighter PBEsol relaxations of the phases in our DFT code (94 atoms): 757 s on 8 vCPUs (Intel Xeon).", "PBEsol single points in our DFT code, with a search for lower electronic states (94 atoms): 1,252 s on 8 vCPUs (Intel Xeon).", "the phases, bands and saddle relaxed again in LDA, in our DFT code, with steps from PET-MAD (94 atoms): 4,079 s on 8 vCPUs (Intel Xeon).", "tighter LDA relaxations of the phases in our DFT code (94 atoms): 208 s on 8 vCPUs (Intel Xeon).", "LDA single points in our DFT code, with a search for lower electronic states (94 atoms): 425 s on 8 vCPUs (Intel Xeon).", "HSE06 single points in our DFT code, with a search for lower electronic states (94 atoms): 2,827 s on 16 vCPUs (AMD EPYC).", "r²SCAN+rVV10 single points in our DFT code, with a search for lower electronic states, 2 runs (94 atoms): 479 to 509 s each on 8 vCPUs (Intel Xeon).", "HSE06 single points in our DFT code, with a search for lower electronic states (94 atoms): 14 s on one H100."]}